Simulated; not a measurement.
{"formula": "VCrC", "space_group": "P3m1", "property": "plasma frequency and Fermi velocity", "method": {"name": "r²SCAN", "program": "The DFT code and BoltzTraP2 26.3.1", "known_error": "In our tests on 28 metals, its plasma frequencies missed the measured ones by 13% in the median and were mostly too high, most of all in the magnets Fe and FeSn, at 1.7 and 2.6 times the measured."}, "notes": ["BoltzTraP2 interpolated the bands from 952 irreducible k-points. The sums over the Fermi surface are at 300 K, without spin–orbit coupling, averaged over magnetic domains. The plasma frequency is Drude's, unscreened. All electrons are taken to have one mean free path λ, which isn't calculated. Correlations that make electrons heavier are left out.", "These are the figures of the magnetic order that is given, and can change much with that order.", "The remaining notes are on the crystal's structure and ground state.", "r²SCAN puts the magnetic metals Cr, Fe and Co too low in energy beside many of their compounds, so one that has been made can seem unstable, most of all where that element is among its competing phases.", "r²SCAN can give a metal moments that are too large, or that the real one lacks, and can choose the wrong order."], "caution": "The crystal's structure or ground state is in some doubt; see the notes after the results.", "structure": {"cell": {"a": 2.857, "c": 4.352}, "sites": [["V", "1a", 0, 0, 0], ["Cr", "1b", "1/3", "2/3", 0.4933], ["C", "1c", "2/3", "1/3", 0.7383]], "relaxed_in": "r²SCAN", "starting_structure": "a calculated one from the Alexandria database"}, "values": {"plasma_frequency_eV": 3.77, "rms_fermi_velocity_1e5_m_per_s": 3.19, "resistivity_times_mean_free_path_1e-16_ohm_m2": 11.6, "lowest_plasma_frequency_eV": 3.48, "highest_plasma_frequency_eV": 4.3, "resistivity_times_mean_free_path_along_best_axis_1e-16_ohm_m2": 9.32, "resistivity_times_mean_free_path_along_worst_axis_1e-16_ohm_m2": 13.1}, "ground_state": {"method": "r²SCAN", "program": "dft", "energy_above_hull_meV_per_atom": 155, "magnetic_order": "antiferromagnetic"}, "notes_on_the_results": {"notes": ["The plasma frequency is 3.48 eV in the ab plane and 4.30 along c, with a root mean square of 3.77. On their own k-mesh, these sums have 0.55 states per eV and atom at the Fermi level.", "The resistivity times λ is 13.1 × 10⁻¹⁶ Ω m² in the ab plane and 9.32 along c, with a harmonic mean of 11.6.", "The remaining notes are on the crystal's structure and ground state.", "Another structure of this formula, one from the Materials Project in space group P2_12_12, lies 26 meV per atom below the crystal.", "In its magnetic order, a distortion strains the crystal by up to 0.3%, which is averaged out in the structure that is given."]}, "run_times": {"this_property": ["r²SCAN single point with band energies, 3 runs (6 atoms, 4,500 k-points, spin-polarised): from 29 s (bands at 314 k-points) to 41 s (bands at 320 k-points) on 16 vCPUs (AMD EPYC), summing to 1.8 min.", "BoltzTraP2, band interpolation and Boltzmann transport, 2 runs (6 atoms, 10 bands): 7 s (314 irreducible k-points) and 11 s (952 irreducible k-points) on 4 vCPUs (AMD EPYC).", "Together these used 30 vCPU-minutes."]}}